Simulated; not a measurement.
{"formula": "Ac2CdOsO8", "space_group": "P-1", "property": "refractive index and optical absorption", "method": {"name": "r²SCAN by independent particles, moved to HSE06's gap, without excitons, local fields, phonons or spin–orbit coupling", "program": "dft", "known_error": "In our tests on 54 crystals with direct gaps over 1.2 eV, it missed the refractive index measured below the gap by 3% on average, while Abbe numbers were about a quarter too high, and absorption near the edge was often only half the measured."}, "notes": ["If p, d or f levels of Os form a band edge, spin–orbit coupling mixes them, which can brighten a weak or forbidden transition, though not one that parity forbids, and can shrink the spread between polarisations.", "The onsets share the error of HSE06's gap. In our tests on 13 compounds of Ru, Rh or Os without moments, to which it gave under 2.3 eV, HSE06's gap was always wider than the measured one, by 0.35 eV on average.", "Coordinates of k are in the reciprocal axes of the conventional cell.", "The remaining notes are on the crystal's structure and ground state.", "The gap of an oxide of Zn, Cd, In or tetravalent Sn in r²SCAN is often half the real one."], "caution": "Some of these results are doubtful; see the notes after them.", "values": {"refractive_index_at_long_wavelengths": 2.72, "electronic_permittivity": 7.42, "refractive_index_at_589_nm": 3.63, "refractive_index_at_589_nm_by_polarisation": {"at 13° from b": 3.19, "at 19° from a": 3.62, "nearly perpendicular to the ab plane": 4.05}, "birefringence_at_long_wavelengths": 0.232, "birefringence_at_589_nm": 0.86, "abbe_number": null, "onset_of_direct_absorption_at_1_per_μm_eV": 1.93, "onset_above_band_gap_eV": 0.08, "onset_of_direct_absorption_at_10_per_μm_eV": 2.16, "direct_absorption_at_589_nm_per_μm": 6.3, "efficiency_of_an_ideal_solar_cell_0.5_μm_thick_by_direct_absorption_percent": 24.1}, "structure": {"cell": {"a": 4.29, "b": 5.504, "c": 7.36, "alpha": 94.51, "beta": 89.13, "gamma": 94.19}, "sites": [["Cd", "1a", 0, 0, 0], ["Ac", "2i", 0.308, 0.5086, 0.7547], ["Os", "1b", 0, 0, 0.5], ["O", "2i", 0.2212, 0.7846, 0.3539], ["O", "2i", 0.2385, 0.9626, 0.7042], ["O", "2i", 0.2277, 0.3371, 0.0559], ["O", "2i", 0.2594, 0.2691, 0.4434]], "relaxed_in": "r²SCAN", "starting_structure": "a calculated one from the Alexandria database"}, "ground_state": {"method": "r²SCAN", "program": "dft", "energy_above_hull_meV_per_atom": 29, "magnetic_order": "none"}, "notes_on_the_results": {"notes": ["Every transition is moved up by 0.66 eV, which makes the least direct gap 1.85 eV, as in HSE06. That is also its band gap.", "The transition across r²SCAN's least direct gap, at the zone-boundary point k = (0, 0.5, −0.5), is weak: its Kane energy 2|p|²/m is 0.30 eV, as a mean over polarisations. No transition at that point up to 3.0 eV higher has a mean Kane energy of 1 eV.", "Some polarisation reaches 1 per μm at 1.86 eV, and at 2.03 eV all of them do, a spread of 0.18 eV. The first polarisation lies at 25° from c and the last nearly perpendicular to the ac plane, 90° apart.", "Up to 9 eV, the mean ε₂, smoothed by 0.1 eV, has peaks of 13 at 2.7 eV and 2.1 at 5.4 eV.", "Light of 589 nm lies above the direct gap, so the index there is the real part of a complex one, which we haven't tested and which can change fast with the wavelength. The mean index rises by 0.3095 from 656 to 486 nm, for an Abbe number of 8.6, which doesn't count, since the crystal absorbs at or near those wavelengths.", "Sunlight (AM1.5G) offers 18.3 mA/cm² above the band gap of 1.85 eV, of which a film 500 nm thick on a mirror, with no reflection at its front, absorbs 16.9. With only the radiative loss of a perfect absorber with that gap, a film's efficiency would be 24.1%.", "Spin–orbit coupling, which is left out, narrows the least direct gap by 0.08 eV, and may move the onsets by as much.", "The remaining notes are on the crystal's structure and ground state.", "The crystal's relaxation moved far from the starting structure."]}, "run_times": {"this_property": ["HSE06 single point with band energies (12 atoms, 96 k-points, bands at 5 k-points): 46 s on 16 vCPUs (Intel Xeon).", "r²SCAN single point with independent-particle optics, 2 runs (12 atoms, 100 k-points): 53 s (1 k-point for the optics, 46 empty bands) and 15 min (67 empty bands, k·p interpolation between the k-points) on 4 vCPUs (Intel Xeon).", "Together these used 75 vCPU-minutes."]}}